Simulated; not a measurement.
{"formula": "InGa6Sn", "space_group": "Amm2", "property": "orbital make-up of the electronic states", "method": {"name": "r²SCAN, with Löwdin's projections of the states", "program": "our DFT code", "known_error": "In our tests on 61 crystals, our DFT code and VASP agreed within 0.05 eV on a centre and 1 point on a share nine times in ten, but another choice of orbitals often changes a share by 10 to 60% of itself, and typically moves a centre by 0.1 eV, or by 0.3 for an early metal's d and 0.7 for a metal's p."}, "notes": ["Our DFT code projects the states on free atoms' orbitals, made orthogonal by Löwdin's method, and our own script averages over energy, so counts and shares are approximate.", "A shell's centre is the mean energy of the middle 80% of its filled states, over all its element's atoms, and its marks are the means around their 10% and 90% points. Its count includes its share of the bonds, so a formally empty shell has one too.", "Energies are from the Fermi level, and states are counted down to −17 eV. A shell may have gaps between its marks, so its centre is a mean and needn't be a level. Weight in a distant band can pull a mark far out, and the centre too.", "Densities of states are of both spins, and are converged to about 5%, except beside narrow peaks and in dips. Those at the Fermi level are averaged over about 0.1 eV, so beside a steep edge they take in its tail.", "The rest of the states lies in shells that aren't named, such as most elements' outer s, or in no orbital, as between the atoms.", "These states are calculated without spin–orbit coupling, which would split In 5p and Sn 5p.", "The remaining notes are on the crystal's structure and ground state.", "r²SCAN puts grey tin, the reference for Sn, about 0.1 eV per atom too far below white tin, the metal (against the real difference in Mehl et al., arXiv:2010.07168). So a metal's formation energy can be about 0.1 eV too high for each Sn atom, as our fit to measured intermetallics also finds, with a wide scatter. That changes its energy above the hull only where elemental Sn is a competing phase."], "caution": "The crystal's structure or ground state is in some doubt; see the notes after the results.", "values": {"filled_shells": {"In 5s": {"electrons_per_atom": 1.1, "centre_eV": -4.94, "lower_mark_eV": -9.3, "upper_mark_eV": -1.1}, "In 5p": {"electrons_per_atom": 1.7, "centre_eV": -4.25, "lower_mark_eV": -9.2, "upper_mark_eV": -0.7}, "Ga 4s": {"electrons_per_atom": 1.2, "centre_eV": -5.55, "lower_mark_eV": -9.7, "upper_mark_eV": -1.4}, "Ga 4p": {"electrons_per_atom": 1.9, "centre_eV": -3.82, "lower_mark_eV": -8.9, "upper_mark_eV": -0.6}, "Sn 5s": {"electrons_per_atom": 1.3, "centre_eV": -6.94, "lower_mark_eV": -10.4, "upper_mark_eV": -2.0}, "Sn 5p": {"electrons_per_atom": 2.3, "centre_eV": -3.48, "lower_mark_eV": -8.2, "upper_mark_eV": -0.6}}, "states_at_the_fermi_level_per_eV_per_atom": 0.39, "mean_states_per_eV_per_atom_in_ranges_from_the_fermi_level": {"−1.5 to 0 eV": 0.41, "−0.3 to 0 eV": 0.43, "0 to 0.3 eV": 0.36, "0 to 1.5 eV": 0.38}, "shares_at_the_fermi_level_percent": {"Ga 4p": 57, "Ga 4s": 17, "Sn 5p": 11, "In 5p": 7, "In 5s": 4, "Sn 5s": 2, "the rest": 2}, "states_at_the_fermi_level_per_eV_per_atom_of_its_element": {"In 5s": 0.11, "In 5p": 0.22, "Ga 4s": 0.089, "Ga 4p": 0.3, "Sn 5s": 0.064, "Sn 5p": 0.33}}, "structure": {"cell": {"a": 5.44, "b": 6.717, "c": 9.041}, "sites": [["In", "2a", 0, 0, 0], ["Ga", "2a", 0, 0, 0.4276], ["Ga", "2b", 0.5, 0, 0.8293], ["Ga", "4d", 0, 0.1955, 0.7125], ["Ga", "4e", 0.5, 0.303, 0.6268], ["Sn", "2b", 0.5, 0, 0.4131]], "relaxed_in": "r²SCAN", "starting_structure": "a calculated one from the Alexandria database"}, "ground_state": {"method": "r²SCAN", "program": "our DFT code", "energy_above_hull_meV_per_atom": 132, "magnetic_order": "none"}, "notes_on_the_results": {"notes": ["Within 1.5 eV of the Fermi level the density of states, per eV and atom and averaged over about 0.1 eV, is highest (0.44) at −0.25 eV. Within 1.5 eV of the Fermi level it is lowest (0.36) at +0.15 eV.", "The remaining notes are on the crystal's structure and ground state.", "The crystal's relaxation moved far from the starting structure."]}, "run_times": {"this_property": ["Our DFT code, r²SCAN single point with density of states (8 atoms, 7×7×7 k-mesh, 12×12×12 k-mesh for the density of states): 32 s on 16 vCPUs (AMD EPYC)."]}}